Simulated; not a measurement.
{"formula": "SrYAuS3", "space_group": "Cmcm", "property": "electric field gradients and quadrupole couplings", "method": {"name": "r²SCAN", "program": "dft", "known_error": "These runs use's own PAW data, which differ from the ground state's."}, "notes": ["The gradients are for atoms at rest. Vzz is the tensor's principal value of largest size. A coupling is the size of eQVzz/h, for the isotope's tabulated quadrupole moment Q (Stone, IAEA, INDC(NDS)-0833, 2021). A site's number counts its element's sites in the structure's order.", "Spin–orbit coupling is left out, which can move the gradients at and beside Au. In our tests it moved some heavy elements' by next to nothing, and Bi's in Bi₂Se₃ by over half.", "The remaining notes are on the crystal's structure and ground state.", "The gap in r²SCAN is typically 20 to 30% too narrow, by our tests."], "caution": "Some of these results are doubtful; see the notes after them.", "values": {"sites": {"Sr": {"Vzz_1e21_V_per_m2": 2.15, "asymmetry": 0.42, "isotope": "87Sr", "quadrupole_coupling_size_MHz": 15.8, "highest_NQR_line_MHz": 2.6}, "Y": {"Vzz_1e21_V_per_m2": 3.1, "asymmetry": 0.02}, "Au": {"Vzz_1e21_V_per_m2": 13.4, "asymmetry": 0.98, "isotope": "197Au", "quadrupole_coupling_size_MHz": 177, "highest_NQR_line_MHz": 102}, "S1": {"Vzz_1e21_V_per_m2": -5.87, "asymmetry": 0.36, "isotope": "33S", "quadrupole_coupling_size_MHz": 9.85, "highest_NQR_line_MHz": 5.03}, "S2": {"Vzz_1e21_V_per_m2": 9.24, "asymmetry": 0.07, "isotope": "33S", "quadrupole_coupling_size_MHz": 15.5, "highest_NQR_line_MHz": 7.76}}}, "structure": {"cell": {"a": 4.013, "b": 13.273, "c": 10.311}, "sites": [["Sr", "4c", 0, 0.2484, 0.25], ["Y", "4a", 0, 0, 0], ["Au", "4c", 0, 0.5347, 0.25], ["S", "4c", 0, 0.9135, 0.25], ["S", "8f", 0, 0.3597, 0.5542]], "relaxed_in": "r²SCAN", "starting_structure": "a calculated one from the Open Quantum Materials Database"}, "ground_state": {"method": "r²SCAN", "program": "dft", "energy_above_hull_meV_per_atom": 90, "magnetic_order": "none"}, "notes_on_the_results": {"notes": ["By Löwdin's projections in the DFT code, Au's d orbitals hold 9.69 electrons, and dxy + dx²−y² − (dxz + dyz)/2 − dz² is −0.02, with z along the axis of Vzz. These counts move charge from anions to cations, so they compare only between sites with like neighbours, and to about 0.03 electron. A positive imbalance makes Vzz more positive, but uneven p orbitals, which aren't counted, often outweigh it.", "The gradient at Au is less sure than the known error says. Those of linear gold(I) were 11 to 38% too small, and those of square-planar gold(III) up to 1.9 mm/s off, most of all where the measured one is near zero.", "Where the asymmetry is near 1, Vzz's sign and axis say little."]}, "run_times": {"this_property": ["r²SCAN single point with electric field gradients (12 atoms, 162 k-points): 20 s on 4 vCPUs (Intel Xeon).", "r²SCAN single point (12 atoms, 162 k-points): 20 s on 4 vCPUs (AMD EPYC).", "Together these used 2.7 vCPU-minutes."]}}